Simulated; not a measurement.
{"formula": "CsCeS2Cl", "space_group": "P2_1/m", "property": "spin–orbit splittings at the band edges", "method": {"name": "r²SCAN with spin–orbit coupling", "program": "dft", "known_error": "In our tests on 11 semiconductors with no atom heavier than tellurium, r²SCAN's split-off energies were typically 5% under the measured ones (in Carrier and Wei, arXiv:cond-mat/0403409), while its gaps are usually too narrow, and its spin splittings have had only one test against measurement (Sakano et al., arXiv:1205.3005)."}, "notes": ["The bands, and so the gap, were made self-consistent with spin–orbit coupling, with no atom moved.", "The crystal has an inversion, which with time reversal keeps every level twofold, so no band's spins are split.", "Coordinates of k are in the reciprocal axes of the conventional cell.", "The remaining notes are on the crystal's structure and ground state.", "The gap in r²SCAN+rVV10 is typically 20 to 30% too narrow, by our tests."], "caution": "The crystal's structure or ground state is in some doubt; see the notes after the results.", "values": {"r²SCAN_gap_without_the_coupling_eV": 1.38, "r²SCAN_gap_with_the_coupling_eV": 1.29, "valence_top_at": "zone-boundary point k = (0.5, 0, 0)", "conduction_bottom_at": "Γ", "valence_spin_splitting_meV": 0, "valence_spin_splitting_coefficient_α_eV_Å": 0, "conduction_spin_splitting_meV": 0, "conduction_spin_splitting_coefficient_α_eV_Å": 0}, "structure": {"cell": {"a": 8.644, "b": 4.109, "c": 9.373, "beta": 98.68}, "sites": [["Cs", "2e", 0.1663, 0.25, 0.2878], ["Ce", "2e", 0.672, 0.25, 0.1373], ["S", "2e", 0.1444, 0.25, 0.9027], ["S", "2e", 0.54, 0.25, 0.8477], ["Cl", "2e", 0.7798, 0.25, 0.4198]], "relaxed_in": "r²SCAN+rVV10", "starting_structure": "a calculated one from the Alexandria database"}, "ground_state": {"method": "r²SCAN+rVV10", "program": "dft", "energy_above_hull_meV_per_atom": 113, "magnetic_order": "none"}, "notes_on_the_results": {"notes": ["Without the coupling, neither edge is a threefold level that lies clear of the other bands, so no split-off energy is given.", "The remaining notes are on the crystal's structure and ground state.", "The crystal's relaxation moved far from the starting structure."]}, "run_times": {"this_property": ["r²SCAN single point, 2 runs (10 atoms): 18 s (36 k-points) and 32 s (120 k-points) on 4 vCPUs (Intel Xeon).", "r²SCAN single point with band energies (10 atoms, 36 k-points, bands at 85 k-points): 10 s on 16 vCPUs (Intel Xeon).", "r²SCAN single point with band energies, 2 runs (10 atoms, 36 k-points): 21 s (bands at 11 k-points) and 29 s (bands at 32 k-points) on 4 vCPUs (Intel Xeon).", "r²SCAN+SOC single point with band energies (10 atoms, 36 k-points, with a search for the band edges over many further k-points): 15 s on 16 vCPUs (Intel Xeon).", "Together these used 13 vCPU-minutes."]}}